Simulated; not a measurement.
{"formula": "Hg4CdTe5", "space_group": "P3m1", "property": "plasma frequency and Fermi velocity", "method": {"name": "r²SCAN+rVV10", "program": "The DFT code and BoltzTraP2 26.3.1", "known_error": "In our tests on 28 metals, its plasma frequencies missed the measured ones by 13% in the median and were mostly too high, most of all in the magnets Fe and FeSn, at 1.7 and 2.6 times the measured."}, "caution": "Some of these results are doubtful; see the notes after them.", "values": {"plasma_frequency_eV": null, "rms_fermi_velocity_1e5_m_per_s": null, "resistivity_times_mean_free_path_1e-16_ohm_m2": null}, "structure": {"cell": {"a": 4.606, "c": 37.833}, "sites": [["Hg", "1a", 0, 0, 0], ["Hg", "1a", 0, 0, 0.1999], ["Hg", "1a", 0, 0, 0.3996], ["Hg", "1a", 0, 0, 0.5996], ["Hg", "1a", 0, 0, 0.7998], ["Hg", "1b", "1/3", "2/3", 0.4995], ["Hg", "1b", "1/3", "2/3", 0.6997], ["Hg", "1b", "1/3", "2/3", 0.8999], ["Cd", "1b", "1/3", "2/3", 0.0997], ["Cd", "1b", "1/3", "2/3", 0.2994], ["Te", "1a", 0, 0, 0.0749], ["Te", "1a", 0, 0, 0.2747], ["Te", "1a", 0, 0, 0.4744], ["Te", "1a", 0, 0, 0.6745], ["Te", "1a", 0, 0, 0.8746], ["Te", "1b", "1/3", "2/3", 0.1745], ["Te", "1b", "1/3", "2/3", 0.3743], ["Te", "1b", "1/3", "2/3", 0.5744], ["Te", "1b", "1/3", "2/3", 0.7745], ["Te", "1b", "1/3", "2/3", 0.9747]], "relaxed_in": "r²SCAN+rVV10", "starting_structure": "a calculated one from the Alexandria database"}, "ground_state": {"method": "r²SCAN+rVV10", "program": "dft", "energy_above_hull_meV_per_atom": 8, "magnetic_order": "none"}, "notes_on_the_results": {"notes": ["BoltzTraP2 interpolated the bands from 15086 irreducible k-points. The sums over the Fermi surface are at 300 K, without spin–orbit coupling. The plasma frequency is Drude's, unscreened. All electrons are taken to have one mean free path λ, which isn't calculated. Correlations that make electrons heavier are left out. The figures below failed a check, so they are only a guide, and aren't given as values.", "The plasma frequency is 0.19 eV in the ab plane and 0.15 along c, with a root mean square of 0.18. The root-mean-square velocity is 4.65 × 10⁵ m/s.", "The resistivity times λ is 8200 × 10⁻¹⁶ Ω m² in the ab plane and 19000 along c, with a harmonic mean of 10000. A product of over 999 isn't given as a value, since it is only rough, and the k-mesh's noise can make it far too low.", "With under 0.02 states per eV and atom at the Fermi level the sums are unsure, since the k-meshes may miss or misjudge such small pockets of carriers. The valence and conduction bands overlap by next to nothing, if at all, so the number of carriers depends strongly on the temperature.", "A plasma frequency under 0.2 eV may be mostly the k-mesh's noise.", "The remaining notes are on the crystal's structure and ground state.", "The ground state's bands, in r²SCAN+rVV10, touch or overlap only slightly, and that functional can close a real gap."]}, "run_times": {"this_property": ["r²SCAN+rVV10 single point with band energies, 33 runs (20 atoms, 144 k-points): from 33 s (bands at 19 k-points) to 11 min (bands at 1,201 k-points) on 16 vCPUs (AMD EPYC), summing to 3.8 h.", "BoltzTraP2, band interpolation and Boltzmann transport, 6 runs (20 atoms): from 2 s (10 bands, 19 irreducible k-points) to 28 s (11 bands, 2,114 irreducible k-points) on 4 vCPUs, summing to 41 s.", "BoltzTraP2, band interpolation and Boltzmann transport, 2 runs (20 atoms, 11 bands): 3.2 min (7,205 irreducible k-points) and 19 min (15,086 irreducible k-points) on 32 vCPUs (Intel Xeon).", "Together these used 72 vCPU-hours."]}}